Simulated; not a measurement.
{"formula": "PtAu2F6", "space_group": "P2_1/c", "property": "band gap", "method": {"name": "HSE06, without phonons or spin–orbit coupling, but for the values that name the coupling", "program": "dft", "known_error": "We have no test on such crystals, and in our tests on nine compounds of Pd, Pt or Ir without moments, none an oxide, fluoride or chloride, HSE06 missed the measured gap by 0.3 eV on average, either way."}, "notes": ["The change that spin–orbit coupling makes to the gap is from HSE06 made self-consistent with it.", "Coordinates of k are in the reciprocal axes of the conventional cell."], "caution": "The crystal's structure or ground state is in some doubt; see the notes after the results.", "structure": {"cell": {"a": 5.413, "b": 5.523, "c": 8.653, "beta": 98.77}, "sites": [["Pt", "2a", 0, 0, 0], ["Au", "4e", 0.4569, 0.1961, 0.7503], ["F", "4e", 0.0222, 0.5079, 0.7249], ["F", "4e", 0.2152, 0.2135, 0.5328], ["F", "4e", 0.3064, 0.6943, 0.5302]], "relaxed_in": "r²SCAN+rVV10", "starting_structure": "a calculated one from the Alexandria database"}, "values": {"band_gap_eV": 1.61, "gap_type": "indirect", "valence_top_at": "Γ", "conduction_bottom_at": "zone-boundary point k = (0.5, 0.5, 0)", "least_direct_gap_eV": 1.81, "least_direct_gap_at": "Γ", "band_gap_with_spin_orbit_eV": 1.52, "least_direct_gap_with_spin_orbit_eV": 1.67}, "ground_state": {"method": "r²SCAN+rVV10", "program": "dft", "energy_above_hull_meV_per_atom": 66, "band_gap_eV": 0.68, "band_gap_with_spin_orbit_eV": 0.62, "magnetic_order": "none"}, "notes_on_the_results": {"notes": ["The remaining notes are on the crystal's structure and ground state.", "The crystal's relaxation moved far from the starting structure."]}, "run_times": {"this_property": ["HSE06 single point with band energies, 2 runs (18 atoms): 22 s (18 k-points, bands at 1 k-point) and 65 s (60 k-points, bands at 8 k-points) on 16 vCPUs (AMD EPYC).", "HSE06+SOC single point with band energies (18 atoms, 18 k-points, bands at 1 k-point): 1.9 min on 32 vCPUs (AMD EPYC).", "Together these used 85 vCPU-minutes."]}}